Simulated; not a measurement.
{"formula": "Sr3AsN", "space_group": "Imma", "property": "band gap under pressure", "method": {"name": "r²SCAN+rVV10, from cells of slightly less and more volume with the shape and atoms relaxed, at 0 K", "program": "dft", "known_error": "In our tests of r²SCAN on nine mostly stiff crystals without moments, the gap's dE/d ln V was on average 1.0 eV from the measured one and its dE/dP 7 meV per GPa, though a soft crystal's error per GPa can be many times that."}, "caution": "Some of these results are doubtful; see the notes after them.", "structure": {"cell": {"a": 7.136, "b": 10.107, "c": 7.205}, "sites": [["Sr", "4e", 0, 0.25, 0.0685], ["Sr", "8g", 0.25, 0.5366, 0.25], ["As", "4e", 0, 0.25, 0.5055], ["N", "4a", 0, 0, 0]], "relaxed_in": "r²SCAN+rVV10", "starting_structure": "a calculated one from the Alexandria database"}, "values": {"gap_slope_with_pressure_meV_per_GPa": null, "gap_slope_with_log_volume_eV": null, "least_direct_gap_slope_with_log_volume_eV": null, "hydrostatic_bulk_modulus_GPa": 53.0}, "ground_state": {"method": "r²SCAN+rVV10", "program": "dft", "energy_above_hull_meV_per_atom": 9, "band_gap_eV": 0.96, "magnetic_order": "none"}, "notes_on_the_results": {"notes": ["With 2% less and more volume (steps of 0.02 in ln V), and the shape and atoms relaxed, the pressure changes by +1.10 and −1.02 GPa, which is a bulk modulus of 53.0 GPa. Each 1% of volume changes a by 0.35%, b by 0.37% and c by 0.27%.", "The r²SCAN+rVV10 gap changes by −36 meV when squeezed and by +21 meV when stretched. Those make no single slope. The squeezed side alone gives a dE/d ln V of 1.78 eV and the stretched side 1.05, and neither counts as a result.", "The least direct gap changes by −36 meV when squeezed and by +21 meV when stretched. Those make no single slope. The squeezed side alone gives a dE/d ln V of 1.78 eV and the stretched side 1.05, and neither counts as a result.", "Its elastic constants didn't settle whether the structure is mechanically stable, and these results are for it with its symmetry kept.", "The remaining notes are on the crystal's structure and ground state.", "The crystal lies 9 meV per atom above another structure of this formula, one built by analogy with a form of Ca₃AsN, in space group Pnma.", "At its size, the gap in r²SCAN+rVV10 is typically 20 to 40% too narrow, by our tests, and can be under half the real one."]}, "run_times": {"this_property": ["r²SCAN+rVV10 relaxation in a fixed cell, 6 runs (10 atoms, 144 k-points): from 7 s (1 step) to 13 s (4 steps) on 16 vCPUs (AMD EPYC), summing to 61 s.", "r²SCAN+rVV10 single point with band energies, 3 runs (10 atoms, 108 k-points, bands at 18 k-points): 12 to 15 s each on 4 vCPUs (AMD EPYC), summing to 39 s.", "Together these used 19 vCPU-minutes."]}}